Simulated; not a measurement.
{"formula": "Y3Pd4In4", "space_group": "Immm", "property": "optical response and colour of a metal", "method": {"name": "r²SCAN", "program": "dft", "known_error": "In our tests on 21 metals, its reflectance near 633 nm missed the measured one by 4 percentage points in the median, but by 19 to 28 in copper, TiN and AuAl₂, and in an earlier test by 38 in VN."}, "notes": ["The spectrum is that of independent particles, without local fields or spin–orbit coupling. The free electrons' damping isn't calculated, but taken as 0.1 eV. The transitions between bands are smeared by 0.1 eV, and their lifetimes, which would smooth peaks and dips, are left out.", "A reflectance is a flat surface's at normal incidence, and the colour is that of its mirror reflection in daylight. They and ε are means over polarisations. The film is free-standing and has that mean ε, and the sunlight is AM1.5G. The sphere is far smaller than the wavelength, and a value for a range is a mean over photon energy. The dip is the lowest clear local minimum from 390 to 750 nm, and its place is only rough.", "The lowest plasmon is taken as the first energy at which ε₁ rises through zero with an ε₂ under 2, or under 5 if that zero is sharp. The strongest peak of energy loss can lie far higher. Over 8 eV ε₁ often grazes zero, so the plasmon can be many eV wide, and another zero could have counted. Its energy hasn't been tested against measurement."], "structure": {"cell": {"a": 3.945, "b": 7.962, "c": 15.214}, "sites": [["Y", "2a", 0, 0, 0], ["Y", "4j", 0.5, 0, 0.3851], ["Pd", "4h", 0, 0.1911, 0.5], ["Pd", "4i", 0, 0, 0.2335], ["In", "8l", 0, 0.3036, 0.3313]], "relaxed_in": "r²SCAN", "starting_structure": "a guess, made by putting other elements into a known structure and scaling its cell"}, "values": {"unscreened_plasma_energy_of_free_electrons_eV": 3.98, "least_unscreened_plasma_energy_over_polarisations_eV": 3.4, "polarisation_of_plasmon_and_onset": "along a", "lowest_plasmon_eV": 11.78, "interband_onset_eV": null, "reflectance_percent": {"450 nm": 55, "550 nm": 49, "633 nm": 52, "650 nm": 54}, "permittivity_at_633_nm": {"ε1": -3.0, "ε2": 14}, "dip_in_reflectance": {"wavelength_nm": 560, "reflectance_percent": 49}, "interband_ε2": {"0.5 eV": 85, "0.75 eV": 50, "1 eV": 36, "1.25 eV": 25, "1.5 eV": 19, "2 eV": 14, "3 eV": 10, "5 eV": 5.5}, "plasmonic_quality_−ε1/ε2_at_633_nm": 0.22, "colour_CIELAB": {"L*": 77, "a*": 2, "b*": -4, "C*": 4}, "sunlight_absorbed_by_an_opaque_piece_percent": 38, "daylight_through_a_10_nm_film_percent": 30, "width_of_hyperbolic_range_eV": 0.0, "absorption_of_a_small_sphere_in_water_um2_per_um3": {"400 to 700 nm": 20, "700 to 1350 nm": 5.9}, "mean_interband_ε2_from_800_to_2500_nm": 39}, "ground_state": {"method": "r²SCAN", "program": "dft", "energy_above_hull_meV_per_atom": 70, "magnetic_order": "none"}, "notes_on_the_results": {"notes": ["The free electrons' plasma energy is 3.98 eV (4.9 along a, 3.4 along b and 3.5 along c). The plasmon is given for light polarised along a, where the crystal conducts best. With the transitions between bands, the lowest plasmon lies at 11.78 eV, where that polarisation's ε₁ rises through zero and ε₂, with the free electrons' part, is 0.93.", "For light polarised along a, the ε₂ of the transitions between bands is already over 1 at 0.3 eV, the lowest energy that is looked at, so no onset is given. A clear window, in which it stays under 1 just above the plasmon, is looked for only where the plasmon lies under 5 eV.", "At 633 nm, by axis, ε is −5.5 + 13i along a, −1.3 + 11i along b and −2.3 + 17i along c. Depending on the polarisation, it reflects 57% along a, 46% along b and 54% along c, a contrast of 11 points.", "The absorption of a small sphere of it in water has no strong, clear peak between 0.5 and 5 eV, but rises to 90 μm² per μm³ by 5 eV. The sphere's plasmon needs ε₁ near −3.5 and a small ε₂.", "From 2.08 eV to 2.81 eV, ε₁ is negative for one polarisation and positive for another, and that is the widest of several such stretches. But to count as hyperbolic it has to be larger in size than ε₂ in both, and no such range is 0.05 eV wide. Within that stretch it comes nearest at 2.32 eV, where ε is −1.3 + 13i along a, 5.7 + 12i along b and −8.5 + 18i along c."]}, "run_times": {"this_property": ["r²SCAN single point with independent-particle optics (11 atoms, 288 k-points, 144-point k-mesh for the optics, 184 bands, k·p interpolation between the k-points): 3.7 min on 4 vCPUs (AMD EPYC)."]}}